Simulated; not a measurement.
{"material": "amorphous C₅₂H₄₈ at 1.716 g/cm³", "nominal_atomic_percent": {"C": 52.0, "H": 48.0}, "how_its_cells_were_made": "Learned potentials (NEPs) cooled 6 melts of about 150 atoms (starting temperature 4000 K) at 8.8 K/ps, at the stated density. Of several coolings of each, the amorphous one of lowest energy was annealed by the learned potential PET-MAD. The amorphous ones were 5 from NEP89. VASP, in r²SCAN+rVV10 without spin, then relaxed each glass's atoms at 0 K. Springs hindered gas molecules from forming while it was hot. The density is an input. So fast a quench leaves far more dangling bonds than a real film has, and the composition may really crystallise or unmix.", "remarks": ["Some of these results are doubtful; see the notes after them."], "cell": "Number 2 of 4. One cell's values scatter about the glass's.", "atoms_in_the_cell": {"C": 78, "H": 72}, "structure": {"method": "A learned potential's quench, last relaxed in r²SCAN+rVV10 by our DFT code.", "cubic_cell_side_angstrom": 9.922, "positions_angstrom": {"C": [[3.83, 8.51, 5.81], [9.26, 1.38, 8.36], [7.13, 3.93, 6.13], [5.2, 5.77, 9.91], [2.52, 7.58, 2.3], [7.17, 6.75, 8.67], [4.52, 2.85, 3.74], [4.15, 4.08, 3.19], [9.71, 2.31, 9.44], [4.0, 1.43, 0.75], [1.21, 6.94, 6.89], [4.31, 3.64, 7.15], [6.59, 4.8, 7.17], [2.81, 0.68, 6.79], [1.57, 8.41, 7.26], [8.69, 3.28, 0.2], [1.58, 3.91, 2.62], [9.11, 7.74, 4.49], [8.38, 3.46, 6.23], [2.51, 4.74, 0.09], [6.56, 1.43, 4.51], [7.48, 5.74, 7.68], [7.08, 7.08, 3.37], [5.12, 8.71, 6.62], [0.97, 3.64, 3.92], [5.06, 6.25, 2.36], [6.88, 6.09, 4.43], [9.92, 6.49, 7.64], [5.2, 4.61, 7.57], [4.47, 5.45, 8.6], [9.4, 6.47, 3.66], [1.64, 3.94, 5.07], [8.77, 3.18, 2.78], [7.83, 8.32, 3.84], [0.5, 0.79, 7.63], [8.83, 5.93, 7.1], [8.53, 0.29, 2.03], [8.31, 6.53, 2.57], [5.83, 7.36, 2.57], [7.24, 2.83, 0.27], [5.24, 0.18, 7.2], [9.33, 3.5, 1.55], [9.47, 7.54, 0.6], [6.82, 8.99, 4.72], [6.07, 5.03, 4.23], [3.4, 7.48, 1.06], [8.34, 8.84, 2.49], [1.36, 3.97, 0.19], [2.93, 4.35, 2.41], [4.21, 6.16, 1.16], [1.47, 0.7, 3.68], [3.94, 0.61, 7.81], [5.12, 5.09, 3.18], [3.05, 3.66, 7.91], [7.97, 1.37, 5.11], [3.19, 5.09, 1.27], [1.66, 1.44, 7.41], [5.46, 8.74, 1.99], [5.81, 2.66, 4.35], [6.26, 6.77, 9.65], [1.0, 3.1, 9.08], [1.97, 9.9, 0.44], [3.72, 7.06, 5.39], [0.3, 9.27, 7.26], [6.39, 0.24, 8.17], [4.25, 8.74, 0.96], [2.51, 9.15, 6.3], [8.67, 7.74, 1.8], [3.34, 0.08, 1.11], [6.36, 8.38, 5.83], [6.33, 3.81, 4.91], [3.21, 4.7, 8.82], [1.9, 2.77, 8.04], [8.96, 2.55, 5.21], [9.52, 3.16, 3.94], [5.16, 9.85, 3.04], [0.75, 3.85, 1.48], [6.14, 0.2, 4.11]], "H": [[4.08, 1.57, 8.28], [6.71, 3.37, 1.05], [0.12, 1.67, 0.33], [0.57, 7.23, 0.85], [7.82, 7.61, 8.62], [0.46, 6.48, 3.21], [9.34, 5.57, 4.25], [3.66, 9.82, 8.59], [4.52, 2.91, 6.38], [6.18, 9.63, 9.1], [1.16, 3.82, 6.04], [1.3, 9.61, 3.32], [8.69, 0.58, 8.81], [1.2, 0.32, 1.12], [1.38, 1.41, 2.86], [7.14, 1.77, 0.48], [6.73, 3.04, 9.25], [9.83, 2.1, 5.7], [8.15, 5.62, 2.0], [8.5, 0.59, 4.56], [3.09, 7.98, 3.13], [1.07, 6.81, 5.82], [5.45, 0.87, 6.38], [2.04, 6.3, 7.17], [9.48, 8.85, 7.94], [5.1, 8.02, 7.48], [1.69, 8.89, 0.16], [8.56, 1.87, 7.67], [1.91, 0.58, 9.47], [4.97, 1.32, 0.29], [3.18, 1.25, 5.93], [9.92, 8.47, 4.42], [1.98, 8.39, 8.27], [9.03, 6.7, 0.08], [4.56, 6.83, 4.74], [9.76, 9.22, 6.28], [7.63, 0.88, 2.18], [8.95, 7.53, 5.53], [8.77, 0.28, 0.97], [0.76, 0.93, 4.46], [9.52, 8.4, 9.85], [9.33, 0.83, 2.54], [4.12, 2.07, 1.62], [0.05, 6.69, 8.69], [3.1, 0.13, 2.16], [1.92, 9.21, 5.39], [5.08, 0.84, 2.48], [6.94, 7.55, 6.22], [7.26, 9.7, 7.71], [7.62, 6.03, 5.19], [6.32, 9.11, 1.44], [2.81, 6.84, 4.84], [6.62, 1.27, 8.41], [2.78, 7.39, 0.16], [4.69, 8.76, 9.88], [3.78, 6.37, 6.23], [5.65, 4.84, 0.34], [8.96, 5.6, 6.08], [8.96, 3.68, 7.11], [1.66, 8.22, 2.14], [4.01, 9.08, 4.9], [3.37, 2.0, 0.07], [7.74, 2.86, 2.83], [3.84, 2.02, 3.65], [7.9, 0.98, 6.13], [2.61, 4.41, 5.07], [8.72, 4.23, 9.57], [2.15, 6.61, 2.61], [6.35, 7.61, 0.39], [4.22, 6.42, 8.14], [2.47, 0.77, 4.1], [4.18, 9.65, 3.45]]}}, "density": {"method": "It's an input.", "g_per_cm3": 1.72}, "pressure": {"method": "The static pressure at that density, in r²SCAN+rVV10 by our DFT code.", "known_error": "It was within 1.5 GPa of VASP's in 19 films. It depends on the quench, and isn't a prediction of a deposited film's stress.", "gpa": 5.9}, "thermal_conductivity": {"method": "Calculated by the harmonic theory of Allen and Feldman, in r²SCAN+rVV10 without spin, by our plane-wave PAW DFT code. That relaxed the cell's atoms again at its volume, to 0.003 eV/Å, and found its force constants by perturbation theory, at 500 eV and the k-point (¼, ¼, ¼). They were interpolated to 4×4×4 wavevectors. The long-ranged forces of the Born charges are left out in this cell, where the filled and empty levels at that k-point, which may be a defect's, lie within 0.5 eV, and the levels there are smeared by 0.05 eV. A mode's diffusivity sums its couplings to the others by the heat flux, and we gave that sum's delta function a Gaussian's standard deviation of 2.5 meV, which is four spacings of the lower half of the modes. The modes have Bose–Einstein statistics, and the structure is frozen at every temperature. Anharmonicity, the long free paths of sound waves, any electrons' heat and a film's interfaces are left out.", "known_error": "It failed its check, and can read far too low. For 17 films of silicon nitride, silicon and carbon at room temperature, it gave a median 0.7 of the measured value, and 0.4 to 1.0 for eight in ten. It told them apart no better than one constant does. Hydrogenated silicon came out at a third of the measured value, and a bulk diamond-like carbon at under a tenth. Three carbon films read 0.8 to 1.5 at room temperature, and 0.4 to 0.9 at 100 K.", "at_300_k_w_per_m_k": 0.853, "along_x_y_and_z_at_300_k_w_per_m_k": [0.948, 0.789, 0.821], "by_temperature_w_per_m_k": {"100 K": 0.325, "150 K": 0.502, "200 K": 0.644, "250 K": 0.759, "300 K": 0.853, "400 K": 0.995, "500 K": 1.09, "600 K": 1.16}}, "notes_on_the_results": {"remarks": ["1 of the 6 melts ended with crystallites or stacked layers, and is left out.", "At this density 1 of the 6 melts ended with a large hole, or with no network that runs through the cell in all three directions, and is left out.", "The cells together hold free molecules, which a real film might lose: 1 C2H6, 1 CH4."]}, "run_times": ["r²SCAN+rVV10 relaxation, perturbation theory and Allen–Feldman sums in our DFT code (150 atoms): 696 s on 16 vCPUs (AMD EPYC)."]}